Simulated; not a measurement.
{"formula": "Sr2MgO2Cl2", "space_group": "I4/mmm", "property": "Bader charges", "method": {"name": "r²SCAN, with Bader's analysis of the density", "program": "our DFT code", "known_error": "In our tests on over 100 crystals, our DFT code's and VASP's mean charges of an element differed by 0.01 e in the median, and by about 0.3 e at most, in perchlorates, where our DFT code's match a calculation with all the electrons."}, "notes": ["A Bader charge is not an oxidation state: in a salt it's usually smaller, and in an alloy it also counts how the atoms share the space.", "Our own script averages the atoms' charges, and gives any maximum of the density on a bond between two like atoms of a non-metal or metalloid to those atoms.", "The remaining notes are on the crystal's structure and ground state.", "The gap in r²SCAN is typically 20 to 30% too narrow, by our tests."], "values": {"mean_charges_e": {"Sr": 1.59, "Mg": 1.74, "O": -1.6, "Cl": -0.85}, "mean_basin_volumes_Å3": {"Sr": 16.9, "Mg": 4.8, "O": 14.8, "Cl": 28.8}}, "structure": {"cell": {"a": 4.077, "c": 15.145}, "sites": [["Sr", "4e", 0, 0, 0.3936], ["Mg", "2a", 0, 0, 0], ["O", "4c", 0, 0.5, 0], ["Cl", "4e", 0, 0, 0.1794]], "relaxed_in": "r²SCAN", "starting_structure": "a calculated one from the Open Quantum Materials Database"}, "ground_state": {"method": "r²SCAN", "program": "our DFT code", "energy_above_hull_meV_per_atom": 32, "magnetic_order": "none"}, "run_times": {"this_property": ["Our DFT code, r²SCAN single point with Bader charges (7 atoms, 400 k-points): 10 s on 4 vCPUs (Intel Xeon)."]}}